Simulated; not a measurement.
{"formula": "BaHf(AsO4)2", "space_group": "P-3", "property": "effective masses", "method": {"name": "r²SCAN without spin–orbit coupling or phonons, as the bare bands' conductivity masses, averaged over each edge's carriers at 300 K", "program": "The DFT code and BoltzTraP2 26.3.1", "known_error": "We have no test on bands as narrow as its holes', whose masses depend strongly on the functional, and whose real carriers often hop as small polarons, while in our tests the electrons' masses of 12 semiconductors were 8% off HSE06's."}, "notes": ["A carrier's mass is the harmonic mean over directions.", "The distance to the next band is the least at one k-point, among the states within 0.1 eV of the edge.", "Coordinates of k are in the reciprocal axes of the conventional cell.", "The remaining notes are on the crystal's structure and ground state.", "The gap in r²SCAN is typically 20 to 30% too narrow, by our tests."], "caution": "The crystal's structure or ground state is in some doubt; see the notes after the results.", "structure": {"cell": {"a": 5.273, "c": 7.719}, "sites": [["Ba", "1a", 0, 0, 0], ["Hf", "1b", 0, 0, 0.5], ["As", "2d", "1/3", "2/3", 0.2596], ["O", "2d", "1/3", "2/3", 0.0452], ["O", "6g", 0.0741, 0.3352, 0.3333]], "relaxed_in": "r²SCAN", "starting_structure": "a calculated one from the Alexandria database"}, "values": {"electron_mass_mₑ": 0.5, "electron_masses_by_direction_mₑ": {"in the ab plane": 0.48, "along c": 0.56}, "electron_density_of_states_mass_mₑ": 0.49, "effective_density_of_conduction_states_at_300_K_per_cm3": 8.7e+18, "conduction_bottom_at": "Γ", "distance_to_the_next_conduction_band_eV": 0.89, "hole_mass_mₑ": 4.7, "hole_masses_by_direction_mₑ": {"in the ab plane": 4.1, "along c": 6.2}, "hole_density_of_states_mass_mₑ": 6.9, "effective_density_of_valence_states_at_300_K_per_cm3": 4.5e+20, "valence_top_at": "near k = (0.33, 0.33, 0.08)", "distance_to_the_next_valence_band_eV": 0.0}, "ground_state": {"method": "r²SCAN", "program": "dft", "energy_above_hull_meV_per_atom": 14, "magnetic_order": "none"}, "notes_on_the_results": {"notes": ["The remaining notes are on the crystal's structure and ground state.", "The crystal lies 14 meV per atom above another structure of this formula, one from OQMD in space group C2/m."]}, "run_times": {"this_property": ["r²SCAN single point with band energies, 2 runs (12 atoms, 48 k-points): 7 s (bands at 1 k-point) and 13 s (bands at 52 k-points) on 4 vCPUs (AMD EPYC).", "r²SCAN single point with band energies, 4 runs (12 atoms, 48 k-points): from 10 s (bands at 320 k-points) to 25 s (bands at 292 k-points) on 16 vCPUs (AMD EPYC), summing to 65 s.", "BoltzTraP2, band interpolation and Boltzmann transport (12 atoms, 4 bands, 442 irreducible k-points): 7 s on 4 vCPUs (AMD EPYC).", "Together these used 19 vCPU-minutes."]}}